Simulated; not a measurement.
{"formula": "Be2SnSiP4", "space_group": "I-4", "property": "spin–orbit splittings at the band edges", "method": {"name": "r²SCAN with spin–orbit coupling", "program": "dft", "known_error": "In our tests on 11 semiconductors with no atom heavier than tellurium, r²SCAN's split-off energies were typically 5% under the measured ones (in Carrier and Wei, arXiv:cond-mat/0403409), while its gaps are usually too narrow, and its spin splittings have had only one test against measurement (Sakano et al., arXiv:1205.3005)."}, "notes": ["The bands, and so the gap, were made self-consistent with spin–orbit coupling, with no atom moved.", "Coordinates of k are in the reciprocal axes of the conventional cell.", "The remaining notes are on the crystal's structure and ground state.", "The gap in r²SCAN is typically 20 to 30% too narrow, by our tests."], "structure": {"cell": {"a": 5.262, "c": 10.54}, "sites": [["Be", "2a", 0, 0, 0], ["Be", "2c", 0, 0.5, 0.25], ["Sn", "2b", 0, 0, 0.5], ["Si", "2d", 0, 0.5, 0.75], ["P", "8g", 0.2187, 0.2283, 0.1327]], "relaxed_in": "r²SCAN", "starting_structure": "a calculated one from the Open Quantum Materials Database"}, "values": {"r²SCAN_gap_without_the_coupling_eV": 1.17, "r²SCAN_gap_with_the_coupling_eV": 1.15, "valence_top_at": "Γ", "conduction_bottom_at": "zone-boundary point k = (0, 0, 1)", "valence_spin_splitting_meV": 0, "valence_spin_splitting_coefficient_α_eV_Å": "under 0.05", "conduction_spin_splitting_meV": 0, "conduction_spin_splitting_coefficient_α_eV_Å": "under 0.05"}, "ground_state": {"method": "r²SCAN", "program": "dft", "energy_above_hull_meV_per_atom": 18, "magnetic_order": "none"}, "notes_on_the_results": {"notes": ["Without the coupling, the valence edge at Γ has three levels within 264 meV. With it, the second pair of levels there lies 53 meV lower than the first, and the third 301 meV lower. The closest fit to one threefold level has a split-off energy of 90 meV. That doesn't count as a value, since unrelated levels can fit an energy so far under their spread by chance.", "Without the coupling, the conduction edge isn't a threefold level that lies clear of the other bands, so it gets no split-off energy.", "Spins at the valence edge: the band's two branches lie within 1 meV of each other. Near Γ they have no splitting that is linear in k, or one with a coefficient under 0.05 eV Å.", "Spins at the conduction edge: the band's two branches lie within 1 meV of each other. Near the zone-boundary point k = (0, 0, 1) they have no splitting that is linear in k, or one with a coefficient under 0.05 eV Å."]}, "run_times": {"this_property": ["r²SCAN+SOC single point with band energies (8 atoms, 75 k-points, with a search for the band edges): 20 s on 16 vCPUs (AMD EPYC)."]}}